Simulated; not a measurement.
{"formula": "Cr2MnGeN", "space_group": "Pmm2", "property": "magnetic ground state among collinear orders", "method": {"name": "r²SCAN", "program": "dft", "known_error": "On metals of V to Ni other than oxides and halides in our tests, it told rightly whether a magnet has a net moment or is an antiferromagnet in 82 of 96, made strong magnets' net moments 14% too large on average, and gave moments to 13 of 22 that have no magnetic order. Its competing phases and elements may have used any of our builds. Put on one zero, their energies agreed within 0.13 meV per atom in nine of ten, but about one magnetic run in fifty ended in another state."}, "notes": ["The moments are spins alone, and a site's is that within a sphere whose radius is about 0.4 of its atom's shortest bond.", "A label such as Cr1 counts that element's sites, in the structure's order.", "Plain r²SCAN's moments in the antiferromagnetic metals that we tested were about right where the measured ones are large, but 1 to 2 μB too high where those are about 2 μB or less. Plain r²SCAN also gives moments, small or large, to many metals that have no magnetic order.", "r²SCAN's large moments on Cr made several metals' volumes over 5% too large in our tests.", "r²SCAN puts the magnetic metals Cr, Fe and Co too low in energy beside many of their compounds, so this crystal's energy above the hull may be too high."], "caution": "Some of these results are doubtful; see the notes after them.", "values": {"magnetic_order": "antiferromagnetic", "kind_of_order_is_decided_in_this_method": true, "net_moment_μB_per_formula_unit": 0.0, "site_moments_μB": {"Cr1": [2.5, -2.5], "Cr2": [2.52, -2.52], "Mn": [3.22, -3.22]}, "list_of_orders": [{"order": "the ground state's order (spins opposed in half of the Cr–Cr pairs at 2.78 Å, 3/4 of the Cr–Mn pairs at 2.80 Å, half of the bridged Cr–Cr pairs at 3.93 Å and none of the Mn–Mn pairs at 3.99 Å)", "energy_meV_per_magnetic_atom": -32}, {"order": "spins opposed in all of the Cr–Cr pairs at 2.78 Å, half of the Cr–Mn pairs at 2.80 Å, none of the bridged Cr–Cr pairs at 3.93 Å and none of the Mn–Mn pairs at 3.99 Å", "energy_meV_per_magnetic_atom": -26}, {"order": "spins opposed in half of the Cr–Cr pairs at 2.78 Å, half of the Cr–Mn pairs at 2.80 Å, all of the bridged Cr–Cr pairs at 3.93 Å and all of the Mn–Mn pairs at 3.99 Å", "energy_meV_per_magnetic_atom": -2.3}, {"order": "Cr opposed to Mn (spins opposed in none of the Cr–Cr pairs at 2.78 Å, all of the Cr–Mn pairs at 2.80 Å, none of the bridged Cr–Cr pairs at 3.93 Å and none of the Mn–Mn pairs at 3.99 Å)", "energy_meV_per_magnetic_atom": 0}]}, "structure": {"cell": {"a": 3.95, "b": 4.034, "c": 4.008}, "sites": [["Cr", "1a", 0, 0, 0], ["Cr", "1b", 0, 0.5, 0.4523], ["Mn", "1c", 0.5, 0, 0.5453], ["Ge", "1d", 0.5, 0.5, 0.0036], ["N", "1a", 0, 0, 0.5016]], "relaxed_in": "r²SCAN", "starting_structure": "a calculated one from the Alexandria database"}, "ground_state": {"method": "r²SCAN", "program": "dft", "energy_above_hull_meV_per_atom": 79}, "notes_on_the_results": {"notes": ["By their coarse meshes of k-points, the list's energies can be several meV off.", "The crystal's relaxation began in space group P4/mmm with 5 atoms in the primitive cell, and didn't keep that symmetry.", "Spins are opposed in all of the Cr1–Mn pairs at 2.69 Å and in all of the Cr1–Cr2 pairs at 2.71 Å. The pairs that N bridges at over 140° are Mn–N–Mn at 3.95 Å (170°), all parallel; Cr–N–Cr at 4.01 Å (180°), all opposed; and Cr–N–Cr at 4.03 Å (169°), all parallel.", "This is the lowest state found from nine collinear starts. The list's distances and energies, per Cr or Mn atom, are from rougher runs with fewer k-points, on the structure to which parallel spins first relaxed. With the two compared states relaxed and with the full k-points, this state lies 59 meV per Cr or Mn atom below the state that parallel spins led to. Some spins of a parallel start turned over by themselves, so there is no relaxed parallel state to compare with. The list leaves out further states, from +10.5 up.", "The state that parallel spins led to gains 36 meV per Cr or Mn atom in another structure, to which an opposed order led, and the comparison allows for that."]}}